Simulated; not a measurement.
{"formula": "Sr5Ni4Zn", "space_group": "C2/m", "property": "electric field gradients and quadrupole couplings", "method": {"name": "r²SCAN", "program": "our DFT code", "known_error": "In our tests on 74 crystals, none a known magnet or with a U, 83 quadrupole couplings lay typically 10% from the measured ones, but small ones can be far off, and in four salts with nearly degenerate d orbitals Fe's Mössbauer splittings were mostly 1.6 to 3 times too large."}, "notes": ["The gradients are for atoms at rest. Vzz is the tensor's principal value of largest size. A coupling is the size of eQVzz/h, for the isotope's tabulated quadrupole moment Q (Stone, IAEA, INDC(NDS)-0833, 2021). A site's number counts its element's sites in the structure's order.", "The gradients are those of the magnetic state, whose order, uneven filling of the orbitals or slight distortion can give a site a gradient or an asymmetry that the structure's symmetry forbids. Where it makes a site's atoms differ, the largest is given. An NQR line leaves out the hyperfine field of that order, which would split it."], "caution": "Some of these results are doubtful; see the notes after them.", "structure": {"cell": {"a": 19.4, "b": 4.06, "c": 7.83, "beta": 111.93}, "sites": [["Sr", "2a", 0, 0, 0], ["Sr", "4i", 0.3101, 0, 0.7125], ["Sr", "4i", 0.3684, 0, 0.2547], ["Ni", "4i", 0.1078, 0, 0.4226], ["Ni", "4i", 0.4573, 0, 0.6381], ["Zn", "2c", 0, 0, 0.5]], "relaxed_in": "r²SCAN", "starting_structure": "a calculated one from the Alexandria database"}, "values": {"sites": {"Sr1": {"Vzz_1e21_V_per_m2": -8.8, "asymmetry": 0.51, "isotope": "87Sr", "quadrupole_coupling_size_MHz": 64.9, "highest_NQR_line_MHz": 10.6}, "Sr2": {"Vzz_1e21_V_per_m2": -4.47, "asymmetry": 0.67, "isotope": "87Sr", "quadrupole_coupling_size_MHz": 33.0, "highest_NQR_line_MHz": 5.29}, "Sr3": {"Vzz_1e21_V_per_m2": -2.19, "asymmetry": 0.5, "isotope": "87Sr", "quadrupole_coupling_size_MHz": 16.1, "highest_NQR_line_MHz": 2.64}, "Ni1": {"Vzz_1e21_V_per_m2": -1.4, "asymmetry": 0.61, "isotope": "61Ni", "quadrupole_coupling_size_MHz": 5.47, "highest_NQR_line_MHz": 2.9}, "Ni2": {"Vzz_1e21_V_per_m2": 2.14, "asymmetry": 0.79, "isotope": "61Ni", "quadrupole_coupling_size_MHz": 8.4, "highest_NQR_line_MHz": 4.62}, "Zn": {"Vzz_1e21_V_per_m2": 6.82, "asymmetry": 0.7, "Vzz_axis": "at 75° to its shortest bond (to Ni)", "isotope": "67Zn", "quadrupole_coupling_size_MHz": 20.1, "highest_NQR_line_MHz": 5.59}}}, "ground_state": {"method": "r²SCAN", "program": "our DFT code", "energy_above_hull_meV_per_atom": null, "magnetic_order": "antiferromagnetic"}, "notes_on_the_results": {"notes": ["The gradient at Ni1 and Ni2 is less sure than the known error says. In our repeats of gradients over 0.3 × 10²¹ V/m² that passed our other checks, our DFT code's and VASP's sizes differed by over a quarter at 17 of 48 sites of Ni and 12 of 44 of Ir, against 4% of all others.", "At Sr1, Sr2, Sr3, Ni1 and Ni2, a coarser mesh of k-points may change the gradient by up to a quarter, or by 0.04 × 10²¹ V/m² where it is small.", "The remaining notes are on the crystal's structure and ground state.", "Each spin is spread over several atoms or lies between them. The spin density's absolute value adds up to 1.05 μB per formula unit, and the moments within atomic spheres, without their signs, to 0.12. The state that counts as parallel spins has a net moment of 0.63 μB per formula unit, though part of that state's own spin density is opposed, so that its absolute value adds up to 1.02. DFT often gives a metal weak moments that the real one lacks, so this one's may not be real."]}, "run_times": {"this_property": ["Our DFT code, r²SCAN single point with electric field gradients (10 atoms, 1,440 k-points, spin-polarised): 37 min on 16 vCPUs (Intel Xeon).", "Our DFT code, r²SCAN single point with electric field gradients (10 atoms, 640 k-points, spin-polarised): 11 min on 32 vCPUs (Intel Xeon).", "Together these used 16 vCPU-hours."]}}